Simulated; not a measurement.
{"formula": "YAgAl", "space_group": "C2/m", "property": "Bader charges", "method": {"name": "r²SCAN, with Bader's analysis of the density", "program": "our DFT code", "known_error": "In our tests on over 100 crystals, our DFT code's and VASP's mean charges of an element differed by 0.01 e in the median, and by about 0.3 e at most, in perchlorates, where our DFT code's match a calculation with all the electrons."}, "notes": ["A Bader charge is not an oxidation state: in a salt it's usually smaller, and in an alloy it also counts how the atoms share the space.", "Our own script averages the atoms' charges, and gives any maximum of the density on a bond between two like atoms of a non-metal or metalloid to those atoms.", "Electrons between the atoms, as in an electride, count as an atom's unless the density has a maximum there."], "caution": "The crystal's structure or ground state is in some doubt; see the notes after the results.", "structure": {"cell": {"a": 10.516, "b": 4.533, "c": 7.219, "beta": 131.37}, "sites": [["Y", "4i", 0.0404, 0, 0.2963], ["Ag", "4i", 0.3277, 0, 0.2764], ["Al", "4i", 0.3389, 0, 0.8909]], "relaxed_in": "r²SCAN", "starting_structure": "a calculated one from the Alexandria database"}, "values": {"mean_charges_e": {"Y": 1.65, "Ag": -1.63, "Al": -0.02}, "mean_basin_volumes_Å3": {"Y": 16.8, "Ag": 28.2, "Al": 19.6}}, "ground_state": {"method": "r²SCAN", "program": "our DFT code", "energy_above_hull_meV_per_atom": 26, "magnetic_order": "none"}, "notes_on_the_results": {"notes": ["The remaining notes are on the crystal's structure and ground state.", "The crystal lies 26 meV per atom above another structure of this formula, one built by analogy with a form of CeAgGa, in space group Imm2."]}, "run_times": {"this_property": ["Our DFT code, r²SCAN single point with Bader charges (6 atoms, 756 k-points): 38 s on 4 vCPUs (Intel Xeon)."]}}